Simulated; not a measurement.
{"formula": "TlBe2MoF8", "space_group": "R-3", "property": "refractive index and optical absorption", "method": {"name": "r²SCAN+U by independent particles, moved to HSE06's gap, without excitons, local fields, phonons or spin–orbit coupling", "program": "dft", "known_error": "We have no test on magnets, and in our tests on 54 other crystals with direct gaps over 1.2 eV, it missed the refractive index measured below the gap by 3% on average."}, "notes": ["In a magnet one shift for all transitions is crude, and those within an ion's own shell, which colour many such crystals, are missing. With Tl, spin–orbit coupling could lower the edge by anything from almost nothing to about 1.2 eV, and no value from this spectrum is corrected for that. If p, d or f levels of Tl form a band edge, spin–orbit coupling mixes them, which can brighten a weak or forbidden transition, though not one that parity forbids.", "Spin–orbit coupling, which is left out, may change the gap and this spectrum.", "The onsets share the error of HSE06's gap. In our one test on a magnet of a 4d or 5d metal HSE06's gap was about 2 eV wider than the measured one, and in 44 magnetic insulators of 3d metals it missed by 0.7 eV on average.", "Coordinates of k are in the reciprocal axes of the conventional cell.", "The remaining notes are on the crystal's structure and ground state.", "The gap in r²SCAN+U may be too narrow, but a U on Mo or W can also open a gap in a crystal that is really a metal.", "r²SCAN+U can choose the wrong magnetic order, or give one to a crystal that really has none."], "caution": "The crystal's structure or ground state is in some doubt; see the notes after the results.", "structure": {"cell": {"a": 4.872, "c": 24.49}, "sites": [["Tl", "3a", 0, 0, 0], ["Be", "6c", 0, 0, 0.2414], ["Mo", "3b", 0, 0, 0.5], ["F", "6c", 0, 0, 0.302], ["F", "18f", 0.0255, 0.3762, 0.884]], "relaxed_in": "r²SCAN+U (U = 2.7 eV on Mo)", "starting_structure": "a calculated one from the Alexandria database"}, "values": {"refractive_index_at_long_wavelengths": 1.58, "electronic_permittivity": 2.49, "refractive_index_at_589_nm": 1.6, "birefringence_at_long_wavelengths": 0.002, "birefringence_at_589_nm": 0.003, "abbe_number": 43, "onset_of_direct_absorption_at_1_per_μm_eV": 5.43, "onset_above_band_gap_eV": 0.82, "onset_of_direct_absorption_at_10_per_μm_eV": 6.43, "direct_absorption_at_589_nm_per_μm": 0, "efficiency_of_an_ideal_solar_cell_0.5_μm_thick_by_direct_absorption_percent": 0.0}, "ground_state": {"method": "r²SCAN+U", "program": "dft", "energy_above_hull_meV_per_atom": 7, "magnetic_order": "ferromagnetic", "kind_of_order_is_decided_in_this_method": false}, "notes_on_the_results": {"notes": ["Every transition is moved up by 0.09 eV, which makes the least direct gap 4.96 eV, as in HSE06. The band gap in HSE06 is 4.61 eV, and without a phonon or the flip of a spin nothing is absorbed between the two.", "The transition across r²SCAN+U's least direct gap, at the zone-boundary point k = (0, 0, 1.5), is forbidden or nearly so: its Kane energy 2|p|²/m is under 0.01 eV. The first transition at that point whose mean Kane energy is 1 eV or more lies 1.68 eV higher.", "Direct absorption that is under 1 per μm, but can still matter in a thick piece, begins at the least direct gap of 4.96 eV.", "The polarisations' onsets lie close together: their spread, from where one reaches 1 per μm to where all do, is 0.04 eV.", "Up to 12 eV, the mean ε₂, smoothed by 0.1 eV, has peaks of 0.46 at 6.0 eV, 2.7 at 6.9 eV, 2.9 at 8.8 eV and 2.0 at 10.1 eV.", "The remaining notes are on the crystal's structure and ground state.", "The magnetic order is undecided, since the lowest states are too close to rank with confidence.", "The gap depends on the order: in r²SCAN+U and on the same k-points, another state, with opposed spins and no net moment, has a gap that is 0.10 eV wider."]}, "run_times": {"this_property": ["HSE06 single point with band energies (12 atoms, 32 k-points, bands at 1 k-point, spin-polarised): 33 s on 16 vCPUs (Intel Xeon).", "PBEsol+U single point (12 atoms, 25 k-points, spin-polarised): 15 s on 4 vCPUs (Intel Xeon).", "HSE06 single point (12 atoms, 32 k-points, spin-polarised): 25 s on 16 vCPUs (Intel Xeon).", "r²SCAN+U single point with independent-particle optics (12 atoms, 256 k-points, 87 bands, k·p interpolation between the k-points, spin-polarised): 66 s on 16 vCPUs (Intel Xeon).", "r²SCAN+U single point with independent-particle optics (12 atoms, 256 k-points, 1 k-point for the optics, 29 empty bands, spin-polarised): 23 s on 16 vCPUs (Intel Xeon).", "Together these used 40 vCPU-minutes."]}}